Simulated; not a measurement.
{"formula": "ScPSe2S2", "space_group": "P-1", "property": "surface energy and band edges", "of": {"face": "(0 0 1)", "termination": "S, with Se at 0.64 Å beneath it as cut"}, "method": {"name": "r²SCAN+rVV10 on a slab, with HSE06 for the band edges that are marked so", "program": "dft", "known_error": "In our tests on ten faces, ionisation energies were on average 0.4 eV off in HSE06 and 0.8 in r²SCAN, and up to 1.1 and 1.7 too low (MgO), and seven faces' affinities 0.3 and 0.4 eV off on average, and up to 0.9 and 1.2; the surface energy is untested."}, "notes": ["Layers, chains or molecules can stay where the learned potential left them, with forces under the limit, so the outer atoms' moves are unsure.", "The cut breaks no bond between nearest neighbours.", "The slab is bare and stoichiometric. A learned potential (PET-OMat) chose its cut and starting positions, from which r²SCAN+rVV10 relaxed it, with its middle held. A reconstruction may have been missed.", "The remaining notes are on the crystal's structure and ground state.", "The gap in r²SCAN+rVV10 is typically 20 to 30% too narrow, by our tests."], "caution": "The crystal's structure or ground state is in some doubt; see the notes after the results.", "structure": {"cell": {"a": 6.4, "b": 6.719, "c": 6.862, "alpha": 83.04, "beta": 89.08, "gamma": 79.59}, "sites": [["Sc", "2i", 0.2113, 0.187, 0.0672], ["P", "2i", 0.317, 0.7793, 0.81], ["Se", "2i", 0.0702, 0.0563, 0.736], ["Se", "2i", 0.1186, 0.5475, 0.7796], ["S", "2i", 0.4111, 0.7853, 0.0946], ["S", "2i", 0.422, 0.2499, 0.3587]], "relaxed_in": "r²SCAN+rVV10", "starting_structure": "a calculated one from the Open Quantum Materials Database", "slab": {"atoms": 36, "thickness_A": 20.4, "surface_cell": {"a": 6.4, "b": 6.72, "gamma": 79.6}}}, "values": {"surface_energy_J_per_m2": 0.12, "cleavage_energy_meV_per_A2": 15.4, "ionisation_energy_eV": 6.39, "electron_affinity_eV": 4.76, "ionisation_energy_hse06_eV": 6.71, "electron_affinity_hse06_eV": 4.46, "gap_at_face_eV": 1.62, "tensile_surface_stress_averaged_over_directions_N_per_m": 0.0, "outer_atoms_move_out_from_slab_middle_A": {"S": 0.01}}, "ground_state": {"method": "r²SCAN+rVV10", "program": "dft", "energy_above_hull_meV_per_atom": 10, "magnetic_order": "none"}, "notes_on_the_results": {"notes": ["The remaining notes are on the crystal's structure and ground state.", "Another structure of this formula, one from OQMD in space group P-1 too but with its atoms arranged differently, lies 6 meV per atom below the crystal."]}, "run_times": {"this_property": ["The learned potential PET-OMat, first guess at the structure, which DFT may not use (12 atoms): 14 s on 4 vCPUs (AMD EPYC).", "The learned potential PET-OMat, screening and relaxations of candidate slabs, 3 runs (at most 128 atoms): from 42 s (1 face) to 4.5 min (15 faces) on 16 vCPUs, summing to 6.5 min.", "r²SCAN+rVV10 relaxation in a fixed cell, 6 runs (cell with vacuum): from 18 s (24 atoms, 9 k-points, 6 steps) to 31 s (48 atoms, 6 k-points, 4 steps) on 16 vCPUs (AMD EPYC), summing to 2.2 min.", "r²SCAN+rVV10 single point, 8 runs: from 5 s (12 atoms, 60 k-points) to 46 s (36 atoms, 12 k-points, cell with vacuum) on 16 vCPUs (AMD EPYC), summing to 2.4 min.", "r²SCAN+rVV10 single point, 4 runs: from 11 s (12 atoms, 48 k-points) to 16 s (24 atoms, 4 k-points, cell with vacuum) on 4 vCPUs (AMD EPYC), summing to 54 s.", "r²SCAN+rVV10 single point with band energies, 3 runs (12 k-points, cell with vacuum): from 30 s (36 atoms, bands at 20 k-points) to 62 s (48 atoms, bands at 17 k-points) on 16 vCPUs (AMD EPYC), summing to 2.1 min.", "r²SCAN+rVV10 single point with band energies, 2 runs (12 atoms, bands at 1 k-point): 7 s (24 k-points) and 9 s (36 k-points) on 4 vCPUs (AMD EPYC).", "HSE06 single point with band energies (12 atoms, 36 k-points, bands at 1 k-point): 20 s on 16 vCPUs (AMD EPYC).", "HSE06 single point, 3 runs (4 k-points, cell with vacuum): from 23 s (24 atoms) to 40 s (36 atoms) on 16 vCPUs (AMD EPYC), summing to 88 s.", "Together these used 4.1 vCPU-hours.", "These runs were for 3 cuts of its faces together."]}}